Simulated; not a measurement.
{"material": "amorphous C₅₆H₄₄ at 2.308 g/cm³", "nominal_atomic_percent": {"C": 56.0, "H": 44.0}, "how_its_cells_were_made": "Learned potentials (NEPs) cooled 6 melts of about 146 atoms (starting temperature 4000 K) at 8.8 K/ps, at the stated density. Of several coolings of each, the amorphous one of lowest energy was annealed by the learned potential PET-MAD. The amorphous ones were 6 from NEP89. VASP, in r²SCAN+rVV10 without spin, then relaxed each glass's atoms at 0 K. Springs hindered gas molecules from forming while it was hot. The density is an input. So fast a quench leaves far more dangling bonds than a real film has, and the composition may really crystallise or unmix.", "cell": "Number 5 of 6. One cell's values scatter about the glass's.", "atoms_in_the_cell": {"C": 81, "H": 64}, "structure": {"method": "A learned potential's quench, last relaxed in r²SCAN+rVV10 by our DFT code.", "cubic_cell_side_angstrom": 9.071, "positions_angstrom": {"C": [[7.94, 7.21, 0.74], [3.75, 0.48, 8.69], [2.04, 3.11, 7.88], [1.17, 7.52, 8.83], [2.22, 5.25, 2.36], [4.07, 0.65, 4.84], [0.51, 1.14, 8.15], [8.49, 0.64, 4.07], [7.0, 5.31, 8.26], [8.53, 6.37, 3.37], [4.21, 2.23, 6.95], [8.74, 4.77, 0.75], [2.53, 4.1, 1.75], [4.86, 4.38, 3.97], [7.9, 0.71, 6.45], [7.03, 0.21, 1.51], [7.68, 1.58, 3.27], [7.26, 4.54, 4.41], [4.15, 1.47, 1.96], [3.57, 1.69, 0.63], [0.6, 2.93, 2.47], [7.28, 5.63, 3.54], [7.1, 7.91, 1.61], [6.47, 0.83, 2.67], [7.68, 2.41, 1.0], [1.68, 4.72, 5.95], [8.92, 8.04, 0.12], [6.25, 2.87, 1.35], [7.65, 5.77, 0.52], [2.58, 0.81, 4.68], [8.51, 4.18, 5.09], [6.1, 3.88, 4.66], [0.28, 5.34, 5.57], [6.53, 7.46, 7.41], [6.25, 7.54, 2.67], [4.89, 5.87, 3.99], [7.24, 6.15, 7.05], [3.62, 0.24, 2.59], [4.15, 7.58, 6.62], [5.89, 8.75, 3.46], [6.42, 8.58, 4.85], [1.7, 5.28, 3.69], [5.54, 2.97, 0.06], [5.1, 7.21, 7.52], [3.83, 4.62, 7.18], [1.76, 2.9, 1.79], [1.17, 7.44, 4.6], [2.45, 9.01, 5.91], [6.19, 3.13, 7.93], [8.74, 6.17, 6.72], [8.58, 2.02, 2.17], [7.52, 1.0, 0.41], [3.7, 8.18, 1.61], [2.35, 4.58, 4.62], [1.76, 7.94, 3.32], [3.53, 3.74, 4.35], [7.78, 9.06, 5.18], [6.11, 6.29, 3.26], [2.13, 7.62, 5.66], [1.43, 3.37, 6.57], [4.54, 7.05, 8.86], [5.47, 1.96, 2.32], [4.43, 8.85, 3.73], [4.09, 3.02, 0.09], [6.24, 2.68, 5.51], [4.44, 8.45, 0.37], [3.71, 4.23, 0.89], [0.02, 1.13, 6.81], [5.57, 2.77, 6.78], [2.25, 0.27, 3.31], [3.52, 3.24, 7.79], [2.08, 1.79, 0.84], [0.61, 6.09, 4.3], [1.51, 1.92, 8.57], [8.74, 0.31, 9.01], [4.4, 0.81, 7.38], [2.62, 5.48, 6.88], [8.3, 3.47, 0.13], [2.94, 6.84, 6.4], [7.44, 3.87, 8.05], [3.95, 9.01, 6.22]], "H": [[3.65, 2.17, 6.05], [8.92, 6.35, 2.35], [5.43, 8.81, 0.58], [8.84, 8.98, 3.35], [1.87, 8.24, 0.14], [6.68, 5.71, 6.22], [0.72, 1.22, 6.01], [3.71, 3.2, 5.24], [1.72, 0.84, 1.22], [1.4, 6.58, 0.25], [4.42, 4.54, 6.27], [8.97, 4.69, 1.79], [7.35, 2.45, 3.79], [2.75, 6.1, 1.97], [5.94, 5.3, 8.44], [6.33, 7.53, 5.07], [5.47, 0.63, 7.49], [0.39, 3.2, 6.72], [5.42, 2.45, 3.28], [4.59, 1.57, 4.78], [3.31, 2.99, 3.59], [0.3, 1.17, 4.41], [1.74, 2.61, 5.88], [4.09, 7.87, 4.01], [7.28, 2.51, 5.71], [0.07, 3.52, 4.5], [4.49, 5.16, 7.83], [2.6, 7.29, 3.18], [3.52, 6.68, 8.82], [5.11, 6.46, 0.5], [1.9, 0.29, 6.77], [6.7, 1.07, 8.74], [2.09, 5.63, 7.82], [2.73, 7.81, 1.33], [4.2, 7.35, 2.09], [0.02, 1.12, 1.82], [8.24, 3.54, 5.89], [1.37, 7.47, 7.77], [6.75, 8.2, 6.69], [4.54, 4.61, 1.47], [8.03, 3.85, 7.16], [1.53, 0.92, 2.87], [5.01, 4.15, 2.92], [1.73, 3.92, 8.55], [4.87, 6.25, 5.01], [7.09, 0.7, 7.14], [1.09, 7.77, 2.48], [0.38, 8.09, 4.86], [3.49, 5.03, 0.2], [0.43, 3.78, 3.08], [3.98, 6.2, 3.51], [6.89, 5.54, 1.25], [0.09, 3.03, 8.8], [6.37, 3.86, 1.82], [8.26, 7.41, 3.48], [2.76, 0.16, 8.42], [5.98, 1.78, 4.98], [0.16, 5.82, 7.62], [0.01, 7.2, 6.63], [5.77, 0.01, 5.53], [6.9, 7.82, 8.35], [8.27, 8.13, 5.44], [2.22, 1.83, 4.74], [0.59, 5.07, 0.27]]}}, "density": {"method": "It's an input.", "g_per_cm3": 2.31}, "pressure": {"method": "The static pressure at that density, in r²SCAN+rVV10 by our DFT code.", "known_error": "It was within 1.5 GPa of VASP's in 19 films. It depends on the quench, and isn't a prediction of a deposited film's stress.", "caution": "Some of these results are doubtful; see the notes after them.", "gpa": 28.5, "notes_on_the_results": {"caution": ["At this density the quenched network is strongly compressed, so the values below aren't those of a film that is free of stress."]}}, "thermal_conductivity": {"method": "Calculated by the harmonic theory of Allen and Feldman, in r²SCAN+rVV10 without spin, by our plane-wave PAW DFT code. That relaxed the cell's atoms again at its volume, to 0.003 eV/Å, and found its force constants by perturbation theory, at 500 eV and the k-point (¼, ¼, ¼). They were interpolated to 4×4×4 wavevectors. The long-ranged forces of the Born charges are left out in this cell, where the filled and empty levels at that k-point, which may be a defect's, lie within 0.5 eV, and the levels there are smeared by 0.05 eV. A mode's diffusivity sums its couplings to the others by the heat flux, and we gave that sum's delta function a Gaussian's standard deviation of 2.7 meV, which is four spacings of the lower half of the modes. The modes have Bose–Einstein statistics, and the structure is frozen at every temperature. Anharmonicity, the long free paths of sound waves, any electrons' heat and a film's interfaces are left out.", "known_error": "It failed its check, and can read far too low. For 17 films of silicon nitride, silicon and carbon at room temperature, it gave a median 0.7 of the measured value, and 0.4 to 1.0 for eight in ten. It told them apart no better than one constant does. Hydrogenated silicon came out at a third of the measured value, and a bulk diamond-like carbon at under a tenth. Three carbon films read 0.8 to 1.5 at room temperature, and 0.4 to 0.9 at 100 K.", "cautions": ["Some of these results are doubtful; see the notes after them."], "at_300_k_w_per_m_k": 1.4, "along_x_y_and_z_at_300_k_w_per_m_k": [1.41, 1.34, 1.45], "by_temperature_w_per_m_k": {"100 K": 0.411, "150 K": 0.709, "200 K": 0.977, "250 K": 1.21, "300 K": 1.4, "400 K": 1.7, "500 K": 1.92, "600 K": 2.07}, "notes_on_the_results": {"cautions": ["In this cell, halving or doubling the Gaussian changes the value at 100 K by 21%."]}}, "run_times": ["r²SCAN+rVV10 relaxation, perturbation theory and Allen–Feldman sums in our DFT code (145 atoms): 463 s on 16 vCPUs (AMD EPYC)."]}